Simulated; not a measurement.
{"series": "A free film of a compound in the phase polar orthorhombic (Pca2₁) with (111) faces, 8 layers of cations thick, at its crystal's own lattice, with 4 × (O replaced by 2 F) on each face of the cell", "what_changes": "the compound", "about": "These values are gathered from the members' own records, and the series may have further members that aren't given here. A pair of members is compared in the methods that have both. The methods disagree on it if two put it in opposite orders, each by more than any stated margin, and it's otherwise too close to tell if one is within that margin. Signs are counted likewise. A percentage is null where the mean size is within the margin. Agreement between methods doesn't show that they're right.", "quantities": [{"quantity": "the film's energy over the compound's usual crystal, against free HF and H2O at 0 K, in meV per cation", "methods_and_checks": ["Single points, in VASP unless another code is named, on r²SCAN+rVV10 structures that the learned potential PET-MAD searched, at 0 K with static nuclei. One-shot HSE06 is HSE06's energy and levels on r²SCAN+rVV10's orbitals, without self-consistency. It hasn't been checked against measurements. A search with twice the effort, from another seed, found a lower form, by over 0.02 J/m², in 3 of 34 films with an ending or moved ions that keep their phase. The largest gain was 0.09 J/m², or 8% of their mean surface energy. The records give the forms so found, but a film with no such start may have missed as much."], "members": [{"member": "HfO2", "note": "Its faces have over 11 μC/cm² of uncancelled charge.", "r²SCAN+rVV10": -99.2, "r²SCAN": -117.1, "PBEsol": -73.8, "LDA": -105.8, "one-shot HSE06": -81.9}, {"member": "ZrO2", "note": "A film that we count as having left this phase is 0.03 J/m² lower in r²SCAN+rVV10. Its faces have over 11 μC/cm² of uncancelled charge.", "r²SCAN+rVV10": -135.5, "r²SCAN": -152.1, "PBEsol": -105.4, "LDA": -137.2, "one-shot HSE06": -114.6}, {"member": "Hf0.5Zr0.5O2", "note": "Its faces have over 11 μC/cm² of uncancelled charge.", "r²SCAN+rVV10": -123.7, "r²SCAN": -141.1, "PBEsol": -94.4, "LDA": -126.2, "one-shot HSE06": -102.8}], "agreement": {"margin": 3.0, "all methods": {"on_each_member's_sign": {"agree": 3, "disagree": 0}, "on_each_pair's_order": {"agree": 3, "disagree": 0}}, "r²SCAN against r²SCAN+rVV10": {"on_each_member's_sign": {"agree": 3, "disagree": 0}, "on_each_pair's_order": {"agree": 3, "disagree": 0}, "mean_difference": -17.3, "mean_absolute_difference_as_percent_of_the_mean_size": 14.5, "mean_absolute_difference_in_changes_between_members_as_percent_of_their_mean_size": 3.6}, "PBEsol against r²SCAN+rVV10": {"on_each_member's_sign": {"agree": 3, "disagree": 0}, "on_each_pair's_order": {"agree": 3, "disagree": 0}, "mean_difference": 28.3, "mean_absolute_difference_as_percent_of_the_mean_size": 23.7, "mean_absolute_difference_in_changes_between_members_as_percent_of_their_mean_size": 12.9}, "LDA against r²SCAN+rVV10": {"on_each_member's_sign": {"agree": 3, "disagree": 0}, "on_each_pair's_order": {"agree": 3, "disagree": 0}, "mean_difference": -3.6, "mean_absolute_difference_as_percent_of_the_mean_size": 3.0, "mean_absolute_difference_in_changes_between_members_as_percent_of_their_mean_size": 13.5}, "one-shot HSE06 against r²SCAN+rVV10": {"on_each_member's_sign": {"agree": 3, "disagree": 0}, "on_each_pair's_order": {"agree": 3, "disagree": 0}, "mean_difference": 19.7, "mean_absolute_difference_as_percent_of_the_mean_size": 16.5, "mean_absolute_difference_in_changes_between_members_as_percent_of_their_mean_size": 9.9}}}, {"quantity": "the film's gap, in eV", "methods_and_checks": ["Single points, in VASP unless another code is named, on r²SCAN+rVV10 structures that the learned potential PET-MAD searched, at 0 K with static nuclei. One-shot HSE06 is HSE06's energy and levels on r²SCAN+rVV10's orbitals, without self-consistency. The crystals' ionisation energies in HSE06, one-shot or self-consistent, against 9 from photoemission on oxides and GaN: 7% off on average (our mark is 10%), and 3 are too large in size; the changes between them are 71% off (mark 50%), and 24 of 27 go the right way. This missed our marks. A search with twice the effort, from another seed, found a lower form, by over 0.02 J/m², in 3 of 34 films with an ending or moved ions that keep their phase. The largest gain was 0.09 J/m², or 8% of their mean surface energy. The records give the forms so found, but a film with no such start may have missed as much. One-shot gaps are wider than self-consistent ones by 10% in TiO2, 32% in CeO2, and within 5% of them in our other compounds that had both."], "members": [{"member": "HfO2", "note": "Its faces have over 11 μC/cm² of uncancelled charge.", "r²SCAN+rVV10": 2.77, "one-shot HSE06": 4.06}, {"member": "ZrO2", "note": "A film that we count as having left this phase is 0.03 J/m² lower in r²SCAN+rVV10. Its faces have over 11 μC/cm² of uncancelled charge.", "r²SCAN+rVV10": 2.66, "one-shot HSE06": 3.91}, {"member": "Hf0.5Zr0.5O2", "note": "Its faces have over 11 μC/cm² of uncancelled charge.", "r²SCAN+rVV10": 2.68, "one-shot HSE06": 3.96}], "agreement": {"margin": 0.05, "one-shot HSE06 against r²SCAN+rVV10": {"on_each_member's_sign": {"agree": 3, "disagree": 0}, "on_each_pair's_order": {"agree": 2, "disagree": 0, "too_close_to_tell": 1}, "mean_difference": 1.27, "mean_absolute_difference_as_percent_of_the_mean_size": 47.1, "mean_absolute_difference_in_changes_between_members_as_percent_of_their_mean_size": 36.4}}}, {"quantity": "the energy of the change from the bare film, against free HF and H2O at 0 K, in eV for each (O replaced by 2 F)", "methods_and_checks": ["Single points, in VASP unless another code is named, on r²SCAN+rVV10 structures that the learned potential PET-MAD searched, at 0 K with static nuclei. One-shot HSE06 is HSE06's energy and levels on r²SCAN+rVV10's orbitals, without self-consistency. It hasn't been checked against measurements. A search with twice the effort, from another seed, found a lower form, by over 0.02 J/m², in 3 of 34 films with an ending or moved ions that keep their phase. The largest gain was 0.09 J/m², or 8% of their mean surface energy. The records give the forms so found, but a film with no such start may have missed as much."], "members": [{"member": "HfO2", "note": "Its faces have over 11 μC/cm² of uncancelled charge.", "r²SCAN+rVV10": -1.894, "r²SCAN": -1.843, "PBEsol": -1.609, "LDA": -1.869, "one-shot HSE06": -1.634}, {"member": "ZrO2", "note": "A film that we count as having left this phase is 0.03 J/m² lower in r²SCAN+rVV10. Its faces have over 11 μC/cm² of uncancelled charge.", "r²SCAN+rVV10": -1.881, "r²SCAN": -1.831, "PBEsol": -1.614, "LDA": -1.871, "one-shot HSE06": -1.651}, {"member": "Hf0.5Zr0.5O2", "note": "Its faces have over 11 μC/cm² of uncancelled charge.", "r²SCAN+rVV10": -1.894, "r²SCAN": -1.845, "PBEsol": -1.618, "LDA": -1.871, "one-shot HSE06": -1.649}], "agreement": {"margin": 0.03, "all methods": {"on_each_member's_sign": {"agree": 3, "disagree": 0}, "on_each_pair's_order": {"agree": 0, "disagree": 0, "too_close_to_tell": 3}}, "r²SCAN against r²SCAN+rVV10": {"on_each_member's_sign": {"agree": 3, "disagree": 0}, "on_each_pair's_order": {"agree": 0, "disagree": 0, "too_close_to_tell": 3}, "mean_difference": 0.05, "mean_absolute_difference_as_percent_of_the_mean_size": 2.6, "mean_absolute_difference_in_changes_between_members_as_percent_of_their_mean_size": null}, "PBEsol against r²SCAN+rVV10": {"on_each_member's_sign": {"agree": 3, "disagree": 0}, "on_each_pair's_order": {"agree": 0, "disagree": 0, "too_close_to_tell": 3}, "mean_difference": 0.276, "mean_absolute_difference_as_percent_of_the_mean_size": 14.6, "mean_absolute_difference_in_changes_between_members_as_percent_of_their_mean_size": null}, "LDA against r²SCAN+rVV10": {"on_each_member's_sign": {"agree": 3, "disagree": 0}, "on_each_pair's_order": {"agree": 0, "disagree": 0, "too_close_to_tell": 3}, "mean_difference": 0.0193, "mean_absolute_difference_as_percent_of_the_mean_size": 1.0, "mean_absolute_difference_in_changes_between_members_as_percent_of_their_mean_size": null}, "one-shot HSE06 against r²SCAN+rVV10": {"on_each_member's_sign": {"agree": 3, "disagree": 0}, "on_each_pair's_order": {"agree": 0, "disagree": 0, "too_close_to_tell": 3}, "mean_difference": 0.245, "mean_absolute_difference_as_percent_of_the_mean_size": 13.0, "mean_absolute_difference_in_changes_between_members_as_percent_of_their_mean_size": null}}}, {"quantity": "the vacuum's level beside the polarisation's negative face, over that beside its positive one, in eV", "methods_and_checks": ["Single points, in VASP unless another code is named, on r²SCAN+rVV10 structures that the learned potential PET-MAD searched, at 0 K with static nuclei. One-shot HSE06 is HSE06's energy and levels on r²SCAN+rVV10's orbitals, without self-consistency. It hasn't been checked against measurements. A search with twice the effort, from another seed, found a lower form, by over 0.02 J/m², in 3 of 34 films with an ending or moved ions that keep their phase. The largest gain was 0.09 J/m², or 8% of their mean surface energy. The records give the forms so found, but a film with no such start may have missed as much."], "members": [{"member": "HfO2", "note": "Its faces have over 11 μC/cm² of uncancelled charge.", "r²SCAN+rVV10": 1.93, "r²SCAN": 1.93, "PBEsol": 1.75, "LDA": 1.73}, {"member": "ZrO2", "note": "A film that we count as having left this phase is 0.03 J/m² lower in r²SCAN+rVV10. Its faces have over 11 μC/cm² of uncancelled charge.", "r²SCAN+rVV10": 1.53, "r²SCAN": 1.53, "PBEsol": 1.39, "LDA": 1.41}, {"member": "Hf0.5Zr0.5O2", "note": "Its faces have over 11 μC/cm² of uncancelled charge.", "r²SCAN+rVV10": 1.71, "r²SCAN": 1.71, "PBEsol": 1.56, "LDA": 1.55}], "agreement": {"margin": 0.05, "all methods": {"on_each_member's_sign": {"agree": 3, "disagree": 0}, "on_each_pair's_order": {"agree": 3, "disagree": 0}}, "r²SCAN against r²SCAN+rVV10": {"on_each_member's_sign": {"agree": 3, "disagree": 0}, "on_each_pair's_order": {"agree": 3, "disagree": 0}, "mean_difference": 0.0, "mean_absolute_difference_as_percent_of_the_mean_size": 0.0, "mean_absolute_difference_in_changes_between_members_as_percent_of_their_mean_size": 0.0}, "PBEsol against r²SCAN+rVV10": {"on_each_member's_sign": {"agree": 3, "disagree": 0}, "on_each_pair's_order": {"agree": 3, "disagree": 0}, "mean_difference": -0.157, "mean_absolute_difference_as_percent_of_the_mean_size": 9.1, "mean_absolute_difference_in_changes_between_members_as_percent_of_their_mean_size": 10.0}, "LDA against r²SCAN+rVV10": {"on_each_member's_sign": {"agree": 3, "disagree": 0}, "on_each_pair's_order": {"agree": 3, "disagree": 0}, "mean_difference": -0.16, "mean_absolute_difference_as_percent_of_the_mean_size": 9.3, "mean_absolute_difference_in_changes_between_members_as_percent_of_their_mean_size": 20.0}}}, {"quantity": "the polar shift in the film's middle, as a percentage of the crystal's", "methods_and_checks": ["Single points, in VASP unless another code is named, on r²SCAN+rVV10 structures that the learned potential PET-MAD searched, at 0 K with static nuclei. One-shot HSE06 is HSE06's energy and levels on r²SCAN+rVV10's orbitals, without self-consistency. It hasn't been checked against measurements. A search with twice the effort, from another seed, found a lower form, by over 0.02 J/m², in 3 of 34 films with an ending or moved ions that keep their phase. The largest gain was 0.09 J/m², or 8% of their mean surface energy. The records give the forms so found, but a film with no such start may have missed as much."], "members": [{"member": "HfO2", "note": "Its faces have over 11 μC/cm² of uncancelled charge.", "r²SCAN+rVV10": 76.0}, {"member": "ZrO2", "note": "A film that we count as having left this phase is 0.03 J/m² lower in r²SCAN+rVV10. Its faces have over 11 μC/cm² of uncancelled charge.", "r²SCAN+rVV10": 74.0}, {"member": "Hf0.5Zr0.5O2", "note": "Its faces have over 11 μC/cm² of uncancelled charge.", "r²SCAN+rVV10": 77.0}]}]}